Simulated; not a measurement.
{"formula": "Ba2TmNbO6", "space_group": "Fm-3m", "property": "point defect", "of": {"defect": "La on Ba's site"}, "method": {"name": "HSE06 supercell at one k-point, with the atoms held where r²SCAN left them after a search in PBEsol, and corrected for its size", "program": "VASP 6.6.1, with our DFT code for the band gap and the permittivities, and pydefect 0.10.1 for the correction"}, "notes": ["Charges from +1 to −1 were calculated, in a supercell of 60 atoms whose images lie 10.3 Å apart. There, at one mean-value k-point, away from Γ, VASP relaxed nine defect structures with PBEsol, and then, with r²SCAN, the best at each charge that the defect held. A relaxation stops, often at its first step in the second functional, once it is predicted to gain under 4 meV more in the first or 8 meV in the second, and that gain is counted. One that runs out of steps may have up to 50 meV left. The size correction (after Kumagai and Oba) uses a static permittivity of 45.", "Only the nearest neighbours are listed, so longer bonds may be left out.", "In such a compound of Nb, HSE06's gap may be too wide as well as too narrow, and the levels' depths err with it.", "The remaining notes are on the crystal's structure and ground state.", "Tm is calculated as trivalent, with its 4f electrons held in the core, so their moment and levels are left out. Its PAW file is pslibrary's, regenerated with an added f projector that was set by agreement with VASP.", "Tm's empty 4f level may really lie below the conduction band, and narrow the gap.", "The gap in r²SCAN is usually too narrow, unless a real 4f level lies inside it."], "caution": "Some of these results are doubtful; see the notes after them.", "structure": {"cell": {"a": 8.396}, "sites": [["Ba", "8c", 0.25, 0.25, 0.25], ["Tm", "4a", 0, 0, 0], ["Nb", "4b", 0.5, 0.5, 0.5], ["O", "24e", 0.2622, 0, 0]], "relaxed_in": "r²SCAN", "starting_structure": "a calculated one from the Materials Project"}, "values": {"host_band_gap_eV": 4.5, "stable_charges": [1, 0], "further_charges_may_be_stable": true, "transition_levels": [{"charges": "+1/0", "above_valence_band_eV": 4.17, "below_conduction_band_eV": 0.32}]}, "ground_state": {"method": "r²SCAN", "program": "our DFT code", "energy_above_hull_meV_per_atom": 0, "magnetic_order_without_4f_moments": "none"}, "notes_on_the_results": {"notes": ["VASP then ran HSE06 on two of the defect's structures and on the perfect cell, with the atoms held. Those are the states that were stable in r²SCAN or might become so, with any other spin that lay lowest in PBEsol but that neither of the two could hold, and the hybrid hasn't tested any other charge. The valence-band top is the perfect cell's highest level, moved by r²SCAN's step from its k-point to the true top, and the gap of 4.5 eV is HSE06's by our DFT code. The 4f electrons of Tm are held in the core, so any band edge, level or trapping that they would bring is left out.", "As the Fermi level rises through the gap, the defect's charge goes from +1 to 0. (+1/0) lies 4.17 eV above the valence-band top and 0.32 eV below the conduction-band bottom. No negative state was found to be stable in the gap (but no starting structure put a second electron into the first one's distortion).", "Counting from the valence-band top, the study from r²SCAN's energies, in the same gap, has (+1/0) at 4.02 eV. That study's energy at a charge of 0 isn't plain r²SCAN's, whose self-interaction tends to spread a carrier. The trapped electron's energy is taken from its orbital, as calculated in the same structure without that carrier.", "At a charge of +1, it has 9 O at 2.54 to 3.13 Å, where Ba had 12 O at 2.97 Å (of which 3 O are now 3.18 to 3.25 Å away). At a charge of 0, with one unpaired electron and 82% of the atoms' spin on one Nb, it has 8 O at 2.46 to 3.05 Å, where Ba had 12 O at 2.97 Å (of which 4 O are now 3.23 to 3.28 Å away).", "With self-interaction taken out, the study in r²SCAN traps an electron 0.47 eV from the conduction-band bottom, at a charge of 0. Methods can differ by half an eV or more on such a carrier, even on one structure.", "Where La has a partly filled d or f shell, its levels are less sure, since its structures and spins come from semilocal functionals, and a hybrid too can misplace such a shell. At a charge of −1 the extra electrons spread widely from each of the search's usual starting structures that settled in PBEsol, whose conduction band lies too low. So three distorted starting structures were relaxed again at a k-point where that band lies 0.10 eV higher. None gave a settled structure with those electrons localised in the gap. A DX centre isn't ruled out.", "Another form of this crystal is 1 meV per atom lower, so this one may be unstable to a distortion that this supercell can't hold."], "on_the_method": {"known_error": "Twenty donors' levels were 0.13 eV from measured ones on average, but the eight deeper than 0.1 eV were 0.3 off and the worst 1.2."}}, "run_times": {"this_property": ["Our DFT code, r²SCAN single point (10 atoms, 4×4×4 k-mesh): 6 s on 4 vCPUs (AMD EPYC).", "Our DFT code, HSE06 single point (10 atoms, 4×4×4 k-mesh): 11 s on 16 vCPUs (AMD EPYC).", "Our DFT code, r²SCAN single point with band energies (10 atoms, 5×5×5 k-mesh, bands at 4 k-points): 5 s on 4 vCPUs (AMD EPYC).", "Our DFT code, r²SCAN DFPT Γ-point phonons, permittivity and Born charges with their ground state (10 atoms, 4×4×4 k-mesh, 4×4×4 k-mesh for the field's response in a reduced basis, 8×8×8 k-mesh for the sum of the electric susceptibility): 3.4 min on 4 vCPUs (AMD EPYC).", "pydefect, finite-size charge corrections, 17 runs: 2 to 4 s each on 4 vCPUs, summing to 47 s.", "Its runs, timed or not, include those on the perfect crystal, and the semilocal search for the defect's structures."]}}